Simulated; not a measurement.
{"material": "amorphous Ti₀.₆Al₀.₄O₁.₈ on GaN", "family": "amorphous insulators on GaN and silicon carbide", "design": {"channel": "GaN", "host": "Ti", "guest": "Al", "share": 0.4, "nitrogen": 0}, "what": "one periodic stack of amorphous Ti₀.₆Al₀.₄O₁.₈ and GaN(0001), with two interfaces", "formula": "Al16Ga120Ti24H18N120O81", "method": "Quenched from the melt with the learned potential PET-MAD, and partly relaxed in r²SCAN with the channel's inner planes held. The barriers use this stack's line-up, HSE06 edges for the channel, and dielectric-dependent PBE0 edges for the vibrating glass. The channel is two mirrored halves, whose backs are capped with hydrogen and face each other across a gap.", "check_against_measurements": {"summary": "Barriers for holes were compared with 18 photoemission values from three groups, mostly of simple oxides on GaN. A change of insulator within one group's values was 0.63 eV off, against 1.03 eV for predicting no change, but among the metal oxides alone it was hardly better than predicting no change. Barriers for electrons failed the same check (1.6 eV off, no better than no change), and oxynitrides, the interface's own dipole and the other properties are unchecked.", "properties": {"barrier for holes": {"bar": "missed, with an error in a change of 0.63 eV, where 0.5 was allowed and predicting no change gives 1.03", "least_change_taken_as_resolved": "0.65 eV"}}, "failed": {"barrier for electrons": "an error in a change of 1.63 eV, against a bar of 0.50 and 1.60 for predicting no change"}}, "known_limit": "Against 12 measured cases on GaN and SiC, ten of this method's conduction edges were within about 0.8 eV, as often high as low. MgO's was about 3 eV too low, and that of an oxide of Al and Ti 1.5 eV too high. So a change in the barrier for electrons between insulators was no better than predicting none.", "caveats": ["By our own rule, a cell is partly crystallised if its cations' strongest Bragg peak is over half a perfect crystal's. Glassy ones have 0.15 to 0.4 of it, and some lie between.", "The hybrid's gaps of these glasses can miss those of real films by about 2 eV either way. Silica's is 9.9 eV against a measured 8.9 (Afanas'ev and Stesmans, 2000), and MgO's barriers on GaN are 2.3 eV for holes and 0.1 for electrons, against a measured 1.2 and 2.8 (Supardan and colleagues, 2019)."], "why_null": "On GaN, this method put the conduction edge about 3 eV too low for MgO, and 1.5 eV too high for an oxide of Al and Ti, so it gives no barrier for electrons for insulators like those.", "against_photoemission": "This very pair wasn't compared. In the check's Al₀.₆₄Ti₀.₃₆O₁.₆₈ on GaN, the insulator's conduction edge over the channel's valence edge is 1.55 eV above one group's measured value, and the barrier for holes is 0.66 eV above one group's measured value. This design may miss by another amount.", "quench_ps": 13.8, "partly_crystallised": false, "strongest_bragg_peak_of_the_cations": 0.28, "barriers_ev": {"electrons": null, "holes": 1.471}, "r2scan_gap_at_one_k_point_ev": 2.422, "largest_force_left_ev_angstrom": 0.08, "structure_from_learned_potential": {"lattice_angstrom": [[9.567, 5.524, 0.0], [-9.567, 5.524, 0.0], [0.0, 0.0, 45.274]], "sites_fractional": [["Ga", 0.0004, 0.5062, 0.6199], ["Ga", 0.1672, 0.8346, 0.6194], ["Ga", 0.9985, 0.9977, 0.6182], ["Ga", 0.1666, 0.3294, 0.6195], ["Ga", 0.3289, 0.6573, 0.6214], ["Ga", 0.3369, 0.1633, 0.6198], ["Ga", 0.5, 0.4975, 0.6198], ["Ga", 0.67, 0.8309, 0.6205], ["Ga", 0.4998, 0.9956, 0.618], ["Ga", 0.6702, 0.3353, 0.6212], ["Ga", 0.8325, 0.6655, 0.6171], ["Ga", 0.8334, 0.1645, 0.6202], ["N", 0.1695, 0.6682, 0.6058], ["N", 0.3344, 0.997, 0.6045], ["N", 0.1695, 0.1643, 0.6058], ["N", 0.333, 0.4947, 0.6054], ["N", 0.4983, 0.8248, 0.6068], ["N", 0.5026, 0.3317, 0.6062], ["N", 0.6637, 0.6634, 0.6048], ["N", 0.832, 0.0004, 0.6047], ["N", 0.668, 0.1673, 0.6064], ["N", 0.8333, 0.4977, 0.6043], ["N", 0.0005, 0.8325, 0.6046], ["N", 0.0005, 0.335, 0.607], ["Ga", 0.1674, 0.667, 0.5627], ["Ga", 0.3332, 0.9995, 0.562], ["Ga", 0.1675, 0.1665, 0.5625], ["Ga", 0.3336, 0.4996, 0.5625], ["Ga", 0.4996, 0.8312, 0.5631], ["Ga", 0.5008, 0.3333, 0.5629], ["Ga", 0.6658, 0.6663, 0.5622], ["Ga", 0.8326, 1.0, 0.5622], ["Ga", 0.6673, 0.1676, 0.5628], ["Ga", 0.8332, 0.4991, 0.562], ["Ga", 0.0004, 0.8333, 0.5619], ["Ga", 1.0, 0.3337, 0.5631], ["N", 0.0, 0.5, 0.5482], ["N", 0.1667, 0.8333, 0.5482], ["N", 0.0, 0.0, 0.5482], ["N", 0.1667, 0.3333, 0.5482], ["N", 0.3333, 0.6667, 0.5482], ["N", 0.3333, 0.1667, 0.5482], ["N", 0.5, 0.5, 0.5482], ["N", 0.6667, 0.8333, 0.5482], ["N", 0.5, 0.0, 0.5482], ["N", 0.6667, 0.3333, 0.5482], ["N", 0.8333, 0.6667, 0.5482], ["N", 0.8333, 0.1667, 0.5482], ["Ga", 0.0, 0.5, 0.505], ["Ga", 0.1667, 0.8333, 0.505], ["Ga", 0.0, 0.0, 0.505], ["Ga", 0.1667, 0.3333, 0.505], ["Ga", 0.3333, 0.6667, 0.505], ["Ga", 0.3333, 0.1667, 0.505], ["Ga", 0.5, 0.5, 0.505], ["Ga", 0.6667, 0.8333, 0.505], ["Ga", 0.5, 0.0, 0.505], ["Ga", 0.6667, 0.3333, 0.505], ["Ga", 0.8333, 0.6667, 0.505], ["Ga", 0.8333, 0.1667, 0.505], ["N", 0.1667, 0.6667, 0.4909], ["N", 0.3333, 1.0, 0.4909], ["N", 0.1667, 0.1667, 0.4909], ["N", 0.3333, 0.5, 0.4909], ["N", 0.5, 0.8333, 0.4909], ["N", 0.5, 0.3333, 0.4909], ["N", 0.6667, 0.6667, 0.4909], ["N", 0.8333, 1.0, 0.4909], ["N", 0.6667, 0.1667, 0.4909], ["N", 0.8333, 0.5, 0.4909], ["N", 0.0, 0.8333, 0.4909], ["N", 1.0, 0.3333, 0.4909], ["Ga", 0.1667, 0.6667, 0.4476], ["Ga", 0.3333, 1.0, 0.4476], ["Ga", 0.1667, 0.1667, 0.4476], ["Ga", 0.3333, 0.5, 0.4476], ["Ga", 0.5, 0.8333, 0.4476], ["Ga", 0.5, 0.3333, 0.4476], ["Ga", 0.6667, 0.6667, 0.4476], ["Ga", 0.8333, 1.0, 0.4476], ["Ga", 0.6667, 0.1667, 0.4476], ["Ga", 0.8333, 0.5, 0.4476], ["Ga", 0.0, 0.8333, 0.4476], ["Ga", 1.0, 0.3333, 0.4476], ["N", 0.0, 0.5, 0.4335], ["N", 0.1667, 0.8333, 0.4335], ["N", 0.0, 0.0, 0.4335], ["N", 0.1667, 0.3333, 0.4335], ["N", 0.3333, 0.6667, 0.4335], ["N", 0.3333, 0.1667, 0.4335], ["N", 0.5, 0.5, 0.4335], ["N", 0.6667, 0.8333, 0.4335], ["N", 0.5, 0.0, 0.4335], ["N", 0.6667, 0.3333, 0.4335], ["N", 0.8333, 0.6667, 0.4335], ["N", 0.8333, 0.1667, 0.4335], ["Ga", 0.0, 0.5, 0.3903], ["Ga", 0.1667, 0.8333, 0.3903], ["Ga", 0.0, 0.0, 0.3903], ["Ga", 0.1667, 0.3333, 0.3903], ["Ga", 0.3333, 0.6667, 0.3903], ["Ga", 0.3333, 0.1667, 0.3903], ["Ga", 0.5, 0.5, 0.3903], ["Ga", 0.6667, 0.8333, 0.3903], ["Ga", 0.5, 0.0, 0.3903], ["Ga", 0.6667, 0.3333, 0.3903], ["Ga", 0.8333, 0.6667, 0.3903], ["Ga", 0.8333, 0.1667, 0.3903], ["N", 0.1667, 0.6667, 0.3761], ["N", 0.3333, 1.0, 0.3761], ["N", 0.1667, 0.1667, 0.3761], ["N", 0.3333, 0.5, 0.3761], ["N", 0.5, 0.8333, 0.3761], ["N", 0.5, 0.3333, 0.3761], ["N", 0.6667, 0.6667, 0.3761], ["N", 0.8333, 1.0, 0.3761], ["N", 0.6667, 0.1667, 0.3761], ["N", 0.8333, 0.5, 0.3761], ["N", 0.0, 0.8333, 0.3761], ["N", 1.0, 0.3333, 0.3761], ["H", 0.3333, 1.0, 0.3536], ["H", 0.1667, 0.1667, 0.3536], ["H", 0.3333, 0.5, 0.3536], ["H", 0.5, 0.8333, 0.3536], ["H", 0.6667, 0.6667, 0.3536], ["H", 0.6667, 0.1667, 0.3536], ["H", 0.8333, 0.5, 0.3536], ["H", 0.0, 0.8333, 0.3536], ["H", 1.0, 0.3333, 0.3536], ["Ga", 0.9966, 0.5015, 0.0003], ["Ga", 0.1661, 0.8339, 0.0002], ["Ga", 0.0057, 0.005, 0.9996], ["Ga", 0.1678, 0.3433, 0.9976], ["Ga", 0.3309, 0.6665, 0.0004], ["Ga", 0.3324, 0.1696, 0.0015], ["Ga", 0.4996, 0.5043, 0.0026], ["Ga", 0.6672, 0.8324, 0.0009], ["Ga", 0.5003, 0.0043, 0.0008], ["Ga", 0.6647, 0.3367, 0.9992], ["Ga", 0.8308, 0.6677, 0.0008], ["Ga", 0.8376, 0.1722, 0.9972], ["N", 0.1647, 0.666, 0.0142], ["N", 0.332, 0.0014, 0.0143], ["N", 0.1673, 0.1763, 0.014], ["N", 0.3325, 0.5032, 0.0148], ["N", 0.5002, 0.8348, 0.0142], ["N", 0.5007, 0.3359, 0.0151], ["N", 0.6678, 0.6698, 0.0157], ["N", 0.8347, 0.0025, 0.0122], ["N", 0.6701, 0.1718, 0.0127], ["N", 0.8305, 0.5012, 0.0145], ["N", 0.9989, 0.834, 0.0138], ["N", 0.0006, 0.3374, 0.0137], ["Ga", 0.1663, 0.6662, 0.0573], ["Ga", 0.3332, 0.0, 0.0574], ["Ga", 0.1668, 0.1689, 0.057], ["Ga", 0.3324, 0.4998, 0.0575], ["Ga", 0.4999, 0.8331, 0.0573], ["Ga", 0.5007, 0.3335, 0.0577], ["Ga", 0.6671, 0.6672, 0.0581], ["Ga", 0.8339, 0.0009, 0.0565], ["Ga", 0.6681, 0.168, 0.0566], ["Ga", 0.8328, 0.4998, 0.0574], ["Ga", 0.9999, 0.8334, 0.0571], ["Ga", 0.0005, 0.3337, 0.0567], ["N", 0.0, 0.5, 0.0715], ["N", 0.1667, 0.8333, 0.0715], ["N", 0.0, 0.0, 0.0715], ["N", 0.1667, 0.3333, 0.0715], ["N", 0.3333, 0.6667, 0.0715], ["N", 0.3333, 0.1667, 0.0715], ["N", 0.5, 0.5, 0.0715], ["N", 0.6667, 0.8333, 0.0715], ["N", 0.5, 0.0, 0.0715], ["N", 0.6667, 0.3333, 0.0715], ["N", 0.8333, 0.6667, 0.0715], ["N", 0.8333, 0.1667, 0.0715], ["Ga", 0.0, 0.5, 0.1147], ["Ga", 0.1667, 0.8333, 0.1147], ["Ga", 0.0, 0.0, 0.1147], ["Ga", 0.1667, 0.3333, 0.1147], ["Ga", 0.3333, 0.6667, 0.1147], ["Ga", 0.3333, 0.1667, 0.1147], ["Ga", 0.5, 0.5, 0.1147], ["Ga", 0.6667, 0.8333, 0.1147], ["Ga", 0.5, 0.0, 0.1147], ["Ga", 0.6667, 0.3333, 0.1147], ["Ga", 0.8333, 0.6667, 0.1147], ["Ga", 0.8333, 0.1667, 0.1147], ["N", 0.1667, 0.6667, 0.1289], ["N", 0.3333, 1.0, 0.1289], ["N", 0.1667, 0.1667, 0.1289], ["N", 0.3333, 0.5, 0.1289], ["N", 0.5, 0.8333, 0.1289], ["N", 0.5, 0.3333, 0.1289], ["N", 0.6667, 0.6667, 0.1289], ["N", 0.8333, 1.0, 0.1289], ["N", 0.6667, 0.1667, 0.1289], ["N", 0.8333, 0.5, 0.1289], ["N", 0.0, 0.8333, 0.1289], ["N", 1.0, 0.3333, 0.1289], ["Ga", 0.1667, 0.6667, 0.1721], ["Ga", 0.3333, 1.0, 0.1721], ["Ga", 0.1667, 0.1667, 0.1721], ["Ga", 0.3333, 0.5, 0.1721], ["Ga", 0.5, 0.8333, 0.1721], ["Ga", 0.5, 0.3333, 0.1721], ["Ga", 0.6667, 0.6667, 0.1721], ["Ga", 0.8333, 1.0, 0.1721], ["Ga", 0.6667, 0.1667, 0.1721], ["Ga", 0.8333, 0.5, 0.1721], ["Ga", 0.0, 0.8333, 0.1721], ["Ga", 1.0, 0.3333, 0.1721], ["N", 0.0, 0.5, 0.1862], ["N", 0.1667, 0.8333, 0.1862], ["N", 0.0, 0.0, 0.1862], ["N", 0.1667, 0.3333, 0.1862], ["N", 0.3333, 0.6667, 0.1862], ["N", 0.3333, 0.1667, 0.1862], ["N", 0.5, 0.5, 0.1862], ["N", 0.6667, 0.8333, 0.1862], ["N", 0.5, 0.0, 0.1862], ["N", 0.6667, 0.3333, 0.1862], ["N", 0.8333, 0.6667, 0.1862], ["N", 0.8333, 0.1667, 0.1862], ["Ga", 0.0, 0.5, 0.2295], ["Ga", 0.1667, 0.8333, 0.2295], ["Ga", 0.0, 0.0, 0.2295], ["Ga", 0.1667, 0.3333, 0.2295], ["Ga", 0.3333, 0.6667, 0.2295], ["Ga", 0.3333, 0.1667, 0.2295], ["Ga", 0.5, 0.5, 0.2295], ["Ga", 0.6667, 0.8333, 0.2295], ["Ga", 0.5, 0.0, 0.2295], ["Ga", 0.6667, 0.3333, 0.2295], ["Ga", 0.8333, 0.6667, 0.2295], ["Ga", 0.8333, 0.1667, 0.2295], ["N", 0.1667, 0.6667, 0.2436], ["N", 0.3333, 1.0, 0.2436], ["N", 0.1667, 0.1667, 0.2436], ["N", 0.3333, 0.5, 0.2436], ["N", 0.5, 0.8333, 0.2436], ["N", 0.5, 0.3333, 0.2436], ["N", 0.6667, 0.6667, 0.2436], ["N", 0.8333, 1.0, 0.2436], ["N", 0.6667, 0.1667, 0.2436], ["N", 0.8333, 0.5, 0.2436], ["N", 0.0, 0.8333, 0.2436], ["N", 1.0, 0.3333, 0.2436], ["H", 0.3333, 1.0, 0.2661], ["H", 0.1667, 0.1667, 0.2661], ["H", 0.3333, 0.5, 0.2661], ["H", 0.5, 0.8333, 0.2661], ["H", 0.6667, 0.6667, 0.2661], ["H", 0.6667, 0.1667, 0.2661], ["H", 0.8333, 0.5, 0.2661], ["H", 0.0, 0.8333, 0.2661], ["H", 1.0, 0.3333, 0.2661], ["O", 1.0, 0.8872, 0.8028], ["O", 0.0011, 0.1155, 0.7075], ["Ti", 0.9095, 0.1645, 0.8432], ["O", 0.2449, 0.3056, 0.8102], ["O", 0.6289, 0.0405, 0.7596], ["Ti", 0.9981, 0.7068, 0.6867], ["Ti", 0.8014, 0.6951, 0.741], ["O", 0.0005, 0.6137, 0.8611], ["O", 0.001, 0.5392, 0.6603], ["O", 0.5062, 0.2551, 0.7417], ["Ti", 0.9241, 0.1977, 0.9201], ["O", 0.254, 0.6056, 0.8443], ["O", 0.7054, 0.8351, 0.8083], ["O", 0.5086, 0.5085, 0.9621], ["Ti", 0.3351, 0.5737, 0.7507], ["Ti", 0.6261, 0.1019, 0.8], ["Al", 0.539, 0.5164, 0.7915], ["Al", 0.617, 0.1819, 0.7401], ["O", 0.3438, 0.2957, 0.9174], ["O", 0.9832, 0.0053, 0.6579], ["O", 0.1323, 0.6897, 0.7053], ["O", 0.3405, 0.6794, 0.9588], ["O", 0.6982, 0.2769, 0.7782], ["O", 0.5309, 0.7729, 0.8588], ["O", 0.5051, 0.9882, 0.6584], ["O", 0.9573, 0.6898, 0.9157], ["Al", 0.8515, 0.3956, 0.6876], ["O", 0.5516, 0.3833, 0.809], ["Ti", 0.2166, 0.4542, 0.8165], ["O", 0.0091, 0.3866, 0.6971], ["O", 0.2014, 0.9817, 0.9121], ["O", 0.5137, 0.1281, 0.8287], ["Ti", 0.8505, 0.9234, 0.6854], ["O", 0.6183, 0.535, 0.7126], ["Ti", 0.322, 0.0017, 0.6837], ["O", 0.4217, 0.334, 0.8603], ["O", 0.8127, 0.9666, 0.8598], ["O", 0.1653, 0.8487, 0.6603], ["O", 0.8248, 0.654, 0.6569], ["O", 0.9926, 0.8658, 0.8647], ["O", 0.4958, 0.4868, 0.6614], ["Al", 0.1526, 0.559, 0.6872], ["O", 0.9017, 0.8025, 0.7025], ["Ti", 0.8308, 0.5114, 0.9389], ["Al", 0.3284, 0.451, 0.6791], ["Al", 0.6566, 0.6515, 0.9403], ["O", 0.7622, 0.0197, 0.9153], ["O", 0.2245, 0.6924, 0.9079], ["O", 0.9627, 0.5075, 0.9596], ["O", 0.4464, 0.5861, 0.8099], ["Ti", 0.8946, 0.4106, 0.8713], ["O", 0.04, 0.4097, 0.9085], ["O", 0.1711, 0.8141, 0.9604], ["Ti", 0.5016, 0.8367, 0.9461], ["Ti", 0.5325, 0.7758, 0.8192], ["O", 0.7806, 0.3792, 0.8388], ["O", 0.0616, 0.0186, 0.9613], ["O", 0.1572, 0.1304, 0.7608], ["Al", 0.637, 0.8934, 0.7439], ["O", 0.9728, 0.7492, 0.7531], ["O", 0.282, 0.5298, 0.7117], ["O", 0.8007, 0.4333, 0.9002], ["O", 0.5943, 0.4927, 0.9146], ["Al", 0.0042, 0.2371, 0.6821], ["Ti", 0.1484, 0.8019, 0.9225], ["Al", 0.4386, 0.2412, 0.8311], ["Ti", 0.4324, 0.4326, 0.8919], ["O", 0.4901, 0.0468, 0.7106], ["O", 0.8359, 0.1679, 0.6623], ["O", 0.6549, 0.3604, 0.9575], ["O", 0.6976, 0.3683, 0.6622], ["O", 0.3438, 0.5433, 0.8979], ["O", 0.7746, 0.6774, 0.8435], ["O", 0.6384, 0.792, 0.9594], ["Ti", 0.8699, 0.8669, 0.8313], ["O", 0.2846, 0.0816, 0.8183], ["O", 0.8603, 0.2242, 0.8776], ["O", 0.7754, 0.1202, 0.8163], ["O", 0.7959, 0.6454, 0.9598], ["O", 0.0606, 0.1593, 0.9132], ["O", 0.6905, 0.9576, 0.707], ["Ti", 0.6904, 0.8778, 0.8906], ["O", 0.1656, 0.3181, 0.6611], ["O", 0.8809, 0.2024, 0.958], ["O", 0.4706, 0.7487, 0.7527], ["O", 0.7027, 0.5709, 0.7741], ["Al", 0.1597, 0.1347, 0.7218], ["O", 0.4245, 0.4684, 0.7596], ["Ti", 0.886, 0.6997, 0.8763], ["O", 0.4763, 0.9068, 0.8078], ["Al", 0.3486, 0.9507, 0.826], ["O", 0.3097, 0.3076, 0.7077], ["O", 0.186, 0.798, 0.8094], ["O", 0.7334, 0.7497, 0.9052], ["Al", 0.6859, 0.5186, 0.6775], ["O", 0.3607, 0.1409, 0.6594], ["Al", 0.0296, 0.7532, 0.7893], ["Ti", 0.7543, 0.4382, 0.8022], ["O", 0.3088, 0.8471, 0.8592], ["O", 0.7367, 0.2439, 0.7099], ["O", 0.2896, 0.5911, 0.6603], ["Al", 0.3619, 0.7212, 0.8791], ["O", 0.0401, 0.3505, 0.8334], ["O", 0.4994, 0.8312, 0.9066], ["O", 0.5129, 0.9894, 0.9606], ["O", 0.1834, 0.3984, 0.9579], ["Al", 0.1613, 0.6991, 0.8424], ["Ti", 0.1493, 0.1127, 0.7998], ["Ti", 0.4716, 0.3828, 0.7298], ["O", 0.0045, 0.0878, 0.8248], ["Al", 0.4906, 0.3531, 0.9451], ["O", 0.8444, 0.5407, 0.7036], ["Ti", 0.6387, 0.0683, 0.6874], ["Ti", 0.1826, 0.1124, 0.9327], ["O", 0.9286, 0.5751, 0.7986], ["Ti", 0.2034, 0.5145, 0.9276], ["O", 0.7069, 0.8347, 0.66], ["O", 0.2015, 0.5142, 0.7795], ["O", 0.7501, 0.8229, 0.7467], ["O", 0.353, 0.1935, 0.9615], ["O", 0.2136, 0.0185, 0.7095]]}, "structure_after_r2scan": {"lattice_angstrom": [[9.567, 5.524, 0.0], [-9.567, 5.524, 0.0], [0.0, 0.0, 45.274]], "sites_fractional": [["Ga", 0.9998, 0.5058, 0.6198], ["Ga", 0.1667, 0.8348, 0.6194], ["Ga", 0.9976, 0.9978, 0.6185], ["Ga", 0.1652, 0.3289, 0.6194], ["Ga", 0.328, 0.657, 0.6213], ["Ga", 0.3363, 0.1637, 0.62], ["Ga", 0.4988, 0.4973, 0.6199], ["Ga", 0.6694, 0.8307, 0.6205], ["Ga", 0.4988, 0.9952, 0.618], ["Ga", 0.6696, 0.3352, 0.621], ["Ga", 0.8319, 0.6651, 0.6172], ["Ga", 0.8323, 0.1646, 0.6203], ["N", 0.1688, 0.6683, 0.6059], ["N", 0.3338, 0.9975, 0.6047], ["N", 0.1687, 0.1641, 0.6059], ["N", 0.3319, 0.4944, 0.6055], ["N", 0.4978, 0.825, 0.6069], ["N", 0.5021, 0.3319, 0.6062], ["N", 0.6632, 0.6633, 0.605], ["N", 0.8314, 0.0004, 0.6049], ["N", 0.6671, 0.167, 0.6064], ["N", 0.833, 0.4978, 0.6043], ["N", 0.9999, 0.8328, 0.6049], ["N", 0.9995, 0.3346, 0.607], ["Ga", 0.1674, 0.6671, 0.5627], ["Ga", 0.3331, 0.9997, 0.5621], ["Ga", 0.1674, 0.1665, 0.5626], ["Ga", 0.3335, 0.4995, 0.5625], ["Ga", 0.4996, 0.8312, 0.5631], ["Ga", 0.5007, 0.3334, 0.5629], ["Ga", 0.6657, 0.6663, 0.5623], ["Ga", 0.8326, 0.0, 0.5623], ["Ga", 0.6672, 0.1676, 0.5628], ["Ga", 0.8332, 0.4992, 0.562], ["Ga", 0.0003, 0.8334, 0.5621], ["Ga", 0.9998, 0.3337, 0.563], ["N", 0.0, 0.5, 0.5482], ["N", 0.1667, 0.8333, 0.5482], ["N", 0.0, 0.0, 0.5482], ["N", 0.1667, 0.3333, 0.5482], ["N", 0.3333, 0.6667, 0.5482], ["N", 0.3333, 0.1667, 0.5482], ["N", 0.5, 0.5, 0.5482], ["N", 0.6667, 0.8333, 0.5482], ["N", 0.5, 0.0, 0.5482], ["N", 0.6667, 0.3333, 0.5482], ["N", 0.8333, 0.6667, 0.5482], ["N", 0.8333, 0.1667, 0.5482], ["Ga", 0.0, 0.5, 0.505], ["Ga", 0.1667, 0.8333, 0.505], ["Ga", 0.0, 0.0, 0.505], ["Ga", 0.1667, 0.3333, 0.505], ["Ga", 0.3333, 0.6667, 0.505], ["Ga", 0.3333, 0.1667, 0.505], ["Ga", 0.5, 0.5, 0.505], ["Ga", 0.6667, 0.8333, 0.505], ["Ga", 0.5, 0.0, 0.505], ["Ga", 0.6667, 0.3333, 0.505], ["Ga", 0.8333, 0.6667, 0.505], ["Ga", 0.8333, 0.1667, 0.505], ["N", 0.1667, 0.6667, 0.4909], ["N", 0.3333, 1.0, 0.4909], ["N", 0.1667, 0.1667, 0.4909], ["N", 0.3333, 0.5, 0.4909], ["N", 0.5, 0.8333, 0.4909], ["N", 0.5, 0.3333, 0.4909], ["N", 0.6667, 0.6667, 0.4909], ["N", 0.8333, 1.0, 0.4909], ["N", 0.6667, 0.1667, 0.4909], ["N", 0.8333, 0.5, 0.4909], ["N", 0.0, 0.8333, 0.4909], ["N", 1.0, 0.3333, 0.4909], ["Ga", 0.1667, 0.6667, 0.4476], ["Ga", 0.3333, 1.0, 0.4476], ["Ga", 0.1667, 0.1667, 0.4476], ["Ga", 0.3333, 0.5, 0.4476], ["Ga", 0.5, 0.8333, 0.4476], ["Ga", 0.5, 0.3333, 0.4476], ["Ga", 0.6667, 0.6667, 0.4476], ["Ga", 0.8333, 1.0, 0.4476], ["Ga", 0.6667, 0.1667, 0.4476], ["Ga", 0.8333, 0.5, 0.4476], ["Ga", 0.0, 0.8333, 0.4476], ["Ga", 1.0, 0.3333, 0.4476], ["N", 0.0, 0.5, 0.4335], ["N", 0.1667, 0.8333, 0.4335], ["N", 0.0, 0.0, 0.4335], ["N", 0.1667, 0.3333, 0.4335], ["N", 0.3333, 0.6667, 0.4335], ["N", 0.3333, 0.1667, 0.4335], ["N", 0.5, 0.5, 0.4335], ["N", 0.6667, 0.8333, 0.4335], ["N", 0.5, 0.0, 0.4335], ["N", 0.6667, 0.3333, 0.4335], ["N", 0.8333, 0.6667, 0.4335], ["N", 0.8333, 0.1667, 0.4335], ["Ga", 0.0, 0.5, 0.3903], ["Ga", 0.1667, 0.8333, 0.3903], ["Ga", 0.0, 0.0, 0.3903], ["Ga", 0.1667, 0.3333, 0.3903], ["Ga", 0.3333, 0.6667, 0.3903], ["Ga", 0.3333, 0.1667, 0.3903], ["Ga", 0.5, 0.5, 0.3903], ["Ga", 0.6667, 0.8333, 0.3903], ["Ga", 0.5, 0.0, 0.3903], ["Ga", 0.6667, 0.3333, 0.3903], ["Ga", 0.8333, 0.6667, 0.3903], ["Ga", 0.8333, 0.1667, 0.3903], ["N", 0.1667, 0.6667, 0.3761], ["N", 0.3333, 1.0, 0.3761], ["N", 0.1667, 0.1667, 0.3761], ["N", 0.3333, 0.5, 0.3761], ["N", 0.5, 0.8333, 0.3761], ["N", 0.5, 0.3333, 0.3761], ["N", 0.6667, 0.6667, 0.3761], ["N", 0.8333, 1.0, 0.3761], ["N", 0.6667, 0.1667, 0.3761], ["N", 0.8333, 0.5, 0.3761], ["N", 0.0, 0.8333, 0.3761], ["N", 1.0, 0.3333, 0.3761], ["H", 0.3333, 1.0, 0.3536], ["H", 0.1667, 0.1667, 0.3536], ["H", 0.3333, 0.5, 0.3536], ["H", 0.5, 0.8333, 0.3536], ["H", 0.6667, 0.6667, 0.3536], ["H", 0.6667, 0.1667, 0.3536], ["H", 0.8333, 0.5, 0.3536], ["H", 0.0, 0.8333, 0.3536], ["H", 1.0, 0.3333, 0.3536], ["Ga", 0.9963, 0.501, 0.0003], ["Ga", 0.166, 0.8329, 0.0001], ["Ga", 0.0063, 0.0045, 0.9995], ["Ga", 0.1684, 0.3427, 0.9978], ["Ga", 0.3311, 0.6659, 0.0006], ["Ga", 0.3322, 0.1693, 0.0014], ["Ga", 0.4996, 0.5035, 0.0023], ["Ga", 0.6672, 0.8317, 0.0008], ["Ga", 0.5007, 0.0034, 0.0007], ["Ga", 0.6646, 0.3361, 0.9992], ["Ga", 0.8306, 0.6669, 0.0007], ["Ga", 0.8387, 0.1716, 0.9973], ["N", 0.1649, 0.6655, 0.0142], ["N", 0.3323, 0.0009, 0.0141], ["N", 0.1676, 0.1756, 0.0141], ["N", 0.3333, 0.5028, 0.0149], ["N", 0.5006, 0.8343, 0.0143], ["N", 0.5008, 0.3355, 0.0151], ["N", 0.6678, 0.6691, 0.0156], ["N", 0.8351, 0.0018, 0.0122], ["N", 0.6706, 0.1712, 0.0126], ["N", 0.8305, 0.5007, 0.0145], ["N", 0.9992, 0.8333, 0.0138], ["N", 0.0011, 0.3372, 0.0137], ["Ga", 0.1663, 0.6661, 0.0573], ["Ga", 0.3331, 1.0, 0.0573], ["Ga", 0.1668, 0.1688, 0.057], ["Ga", 0.3325, 0.4997, 0.0575], ["Ga", 0.4999, 0.8331, 0.0573], ["Ga", 0.5006, 0.3336, 0.0576], ["Ga", 0.6671, 0.6671, 0.058], ["Ga", 0.8339, 0.0008, 0.0564], ["Ga", 0.6681, 0.168, 0.0565], ["Ga", 0.8327, 0.4999, 0.0573], ["Ga", 0.9998, 0.8333, 0.0571], ["Ga", 0.0006, 0.3338, 0.0567], ["N", 0.0, 0.5, 0.0715], ["N", 0.1667, 0.8333, 0.0715], ["N", 0.0, 0.0, 0.0715], ["N", 0.1667, 0.3333, 0.0715], ["N", 0.3333, 0.6667, 0.0715], ["N", 0.3333, 0.1667, 0.0715], ["N", 0.5, 0.5, 0.0715], ["N", 0.6667, 0.8333, 0.0715], ["N", 0.5, 0.0, 0.0715], ["N", 0.6667, 0.3333, 0.0715], ["N", 0.8333, 0.6667, 0.0715], ["N", 0.8333, 0.1667, 0.0715], ["Ga", 0.0, 0.5, 0.1147], ["Ga", 0.1667, 0.8333, 0.1147], ["Ga", 0.0, 0.0, 0.1147], ["Ga", 0.1667, 0.3333, 0.1147], ["Ga", 0.3333, 0.6667, 0.1147], ["Ga", 0.3333, 0.1667, 0.1147], ["Ga", 0.5, 0.5, 0.1147], ["Ga", 0.6667, 0.8333, 0.1147], ["Ga", 0.5, 0.0, 0.1147], ["Ga", 0.6667, 0.3333, 0.1147], ["Ga", 0.8333, 0.6667, 0.1147], ["Ga", 0.8333, 0.1667, 0.1147], ["N", 0.1667, 0.6667, 0.1289], ["N", 0.3333, 1.0, 0.1289], ["N", 0.1667, 0.1667, 0.1289], ["N", 0.3333, 0.5, 0.1289], ["N", 0.5, 0.8333, 0.1289], ["N", 0.5, 0.3333, 0.1289], ["N", 0.6667, 0.6667, 0.1289], ["N", 0.8333, 1.0, 0.1289], ["N", 0.6667, 0.1667, 0.1289], ["N", 0.8333, 0.5, 0.1289], ["N", 0.0, 0.8333, 0.1289], ["N", 1.0, 0.3333, 0.1289], ["Ga", 0.1667, 0.6667, 0.1721], ["Ga", 0.3333, 1.0, 0.1721], ["Ga", 0.1667, 0.1667, 0.1721], ["Ga", 0.3333, 0.5, 0.1721], ["Ga", 0.5, 0.8333, 0.1721], ["Ga", 0.5, 0.3333, 0.1721], ["Ga", 0.6667, 0.6667, 0.1721], ["Ga", 0.8333, 1.0, 0.1721], ["Ga", 0.6667, 0.1667, 0.1721], ["Ga", 0.8333, 0.5, 0.1721], ["Ga", 0.0, 0.8333, 0.1721], ["Ga", 1.0, 0.3333, 0.1721], ["N", 0.0, 0.5, 0.1862], ["N", 0.1667, 0.8333, 0.1862], ["N", 0.0, 0.0, 0.1862], ["N", 0.1667, 0.3333, 0.1862], ["N", 0.3333, 0.6667, 0.1862], ["N", 0.3333, 0.1667, 0.1862], ["N", 0.5, 0.5, 0.1862], ["N", 0.6667, 0.8333, 0.1862], ["N", 0.5, 0.0, 0.1862], ["N", 0.6667, 0.3333, 0.1862], ["N", 0.8333, 0.6667, 0.1862], ["N", 0.8333, 0.1667, 0.1862], ["Ga", 0.0, 0.5, 0.2295], ["Ga", 0.1667, 0.8333, 0.2295], ["Ga", 0.0, 0.0, 0.2295], ["Ga", 0.1667, 0.3333, 0.2295], ["Ga", 0.3333, 0.6667, 0.2295], ["Ga", 0.3333, 0.1667, 0.2295], ["Ga", 0.5, 0.5, 0.2295], ["Ga", 0.6667, 0.8333, 0.2295], ["Ga", 0.5, 0.0, 0.2295], ["Ga", 0.6667, 0.3333, 0.2295], ["Ga", 0.8333, 0.6667, 0.2295], ["Ga", 0.8333, 0.1667, 0.2295], ["N", 0.1667, 0.6667, 0.2436], ["N", 0.3333, 1.0, 0.2436], ["N", 0.1667, 0.1667, 0.2436], ["N", 0.3333, 0.5, 0.2436], ["N", 0.5, 0.8333, 0.2436], ["N", 0.5, 0.3333, 0.2436], ["N", 0.6667, 0.6667, 0.2436], ["N", 0.8333, 1.0, 0.2436], ["N", 0.6667, 0.1667, 0.2436], ["N", 0.8333, 0.5, 0.2436], ["N", 0.0, 0.8333, 0.2436], ["N", 1.0, 0.3333, 0.2436], ["H", 0.3333, 1.0, 0.2661], ["H", 0.1667, 0.1667, 0.2661], ["H", 0.3333, 0.5, 0.2661], ["H", 0.5, 0.8333, 0.2661], ["H", 0.6667, 0.6667, 0.2661], ["H", 0.6667, 0.1667, 0.2661], ["H", 0.8333, 0.5, 0.2661], ["H", 0.0, 0.8333, 0.2661], ["H", 1.0, 0.3333, 0.2661], ["O", 0.9982, 0.8847, 0.8027], ["O", 0.998, 0.1157, 0.7079], ["Ti", 0.9078, 0.1638, 0.8428], ["O", 0.2425, 0.3023, 0.8105], ["O", 0.6233, 0.0366, 0.7593], ["Ti", 0.9969, 0.707, 0.6866], ["Ti", 0.7982, 0.6932, 0.7406], ["O", 0.9961, 0.6099, 0.8614], ["O", 0.9997, 0.538, 0.6604], ["O", 0.5023, 0.2543, 0.7418], ["Ti", 0.9263, 0.1972, 0.9199], ["O", 0.2512, 0.6007, 0.8449], ["O", 0.7037, 0.8336, 0.8081], ["O", 0.5097, 0.5079, 0.9619], ["Ti", 0.3308, 0.5718, 0.7504], ["Ti", 0.6213, 0.0978, 0.7997], ["Al", 0.533, 0.5111, 0.7906], ["Al", 0.6115, 0.1791, 0.7401], ["O", 0.3458, 0.2933, 0.9168], ["O", 0.9807, 0.0062, 0.6583], ["O", 0.13, 0.6887, 0.7053], ["O", 0.3414, 0.6762, 0.9592], ["O", 0.6925, 0.2722, 0.778], ["O", 0.53, 0.7704, 0.8584], ["O", 0.5011, 0.9901, 0.6585], ["O", 0.9559, 0.6857, 0.9155], ["Al", 0.8495, 0.3942, 0.6876], ["O", 0.5459, 0.3782, 0.8081], ["Ti", 0.2147, 0.4512, 0.8164], ["O", 0.0065, 0.3859, 0.6977], ["O", 0.2015, 0.9768, 0.9124], ["O", 0.5096, 0.1231, 0.8287], ["Ti", 0.8472, 0.9229, 0.6856], ["O", 0.6182, 0.535, 0.7124], ["Ti", 0.3194, 0.0022, 0.6833], ["O", 0.4238, 0.3309, 0.86], ["O", 0.8111, 0.9672, 0.8592], ["O", 0.1646, 0.849, 0.6603], ["O", 0.8234, 0.654, 0.657], ["O", 0.9915, 0.8698, 0.8652], ["O", 0.4924, 0.4858, 0.6615], ["Al", 0.1499, 0.5578, 0.687], ["O", 0.9, 0.8021, 0.7025], ["Ti", 0.8302, 0.5089, 0.9388], ["Al", 0.3251, 0.451, 0.6787], ["Al", 0.6578, 0.6511, 0.9402], ["O", 0.7608, 0.0202, 0.9146], ["O", 0.2255, 0.6876, 0.9081], ["O", 0.9602, 0.5032, 0.9598], ["O", 0.4445, 0.5818, 0.81], ["Ti", 0.8867, 0.4078, 0.8703], ["O", 0.0425, 0.4042, 0.9095], ["O", 0.1683, 0.8079, 0.9604], ["Ti", 0.4999, 0.8332, 0.9459], ["Ti", 0.5299, 0.772, 0.8188], ["O", 0.7698, 0.3764, 0.8388], ["O", 0.0632, 0.0165, 0.9614], ["O", 0.1551, 0.129, 0.7605], ["Al", 0.6335, 0.8914, 0.7434], ["O", 0.9685, 0.7452, 0.7532], ["O", 0.279, 0.5281, 0.7115], ["O", 0.7982, 0.4244, 0.901], ["O", 0.5964, 0.4923, 0.9144], ["Al", 0.0008, 0.2365, 0.6824], ["Ti", 0.1472, 0.7964, 0.9224], ["Al", 0.4355, 0.2366, 0.8304], ["Ti", 0.4352, 0.4304, 0.8913], ["O", 0.4871, 0.0468, 0.7107], ["O", 0.8333, 0.1706, 0.6625], ["O", 0.6539, 0.3588, 0.9577], ["O", 0.696, 0.3674, 0.6622], ["O", 0.3473, 0.5408, 0.8978], ["O", 0.7728, 0.6791, 0.844], ["O", 0.638, 0.7908, 0.9593], ["Ti", 0.8686, 0.8675, 0.8308], ["O", 0.2806, 0.077, 0.8181], ["O", 0.8619, 0.2255, 0.8771], ["O", 0.7715, 0.1194, 0.8162], ["O", 0.7959, 0.6441, 0.9598], ["O", 0.0605, 0.1553, 0.9133], ["O", 0.688, 0.9589, 0.7069], ["Ti", 0.6902, 0.8777, 0.8902], ["O", 0.1616, 0.3178, 0.6611], ["O", 0.8837, 0.1978, 0.9581], ["O", 0.4686, 0.7462, 0.7528], ["O", 0.698, 0.5685, 0.7737], ["Al", 0.1572, 0.1339, 0.7216], ["O", 0.4198, 0.4659, 0.7588], ["Ti", 0.8832, 0.7047, 0.8768], ["O", 0.4722, 0.9021, 0.8077], ["Al", 0.3446, 0.9455, 0.8259], ["O", 0.3054, 0.3059, 0.7075], ["O", 0.1813, 0.7925, 0.8097], ["O", 0.7361, 0.7509, 0.9052], ["Al", 0.6856, 0.5179, 0.6773], ["O", 0.3571, 0.1433, 0.6598], ["Al", 0.0253, 0.7489, 0.7893], ["Ti", 0.7481, 0.4346, 0.8017], ["O", 0.3058, 0.8423, 0.8593], ["O", 0.7326, 0.2436, 0.7101], ["O", 0.2881, 0.5914, 0.6603], ["Al", 0.3613, 0.7185, 0.8788], ["O", 0.0369, 0.3492, 0.8324], ["O", 0.4996, 0.8282, 0.9062], ["O", 0.5119, 0.9857, 0.9607], ["O", 0.1872, 0.3951, 0.958], ["Al", 0.1573, 0.6939, 0.8426], ["Ti", 0.1466, 0.1098, 0.7996], ["Ti", 0.4691, 0.382, 0.7289], ["O", 0.0015, 0.0847, 0.8245], ["Al", 0.4911, 0.3523, 0.9448], ["O", 0.8433, 0.5403, 0.7035], ["Ti", 0.6354, 0.0694, 0.6872], ["Ti", 0.1836, 0.1092, 0.9326], ["O", 0.9227, 0.5709, 0.7985], ["Ti", 0.2064, 0.5106, 0.9277], ["O", 0.7039, 0.8354, 0.6602], ["O", 0.2001, 0.5134, 0.7797], ["O", 0.7463, 0.8211, 0.7463], ["O", 0.3523, 0.1938, 0.9615], ["O", 0.2103, 0.0164, 0.7096]]}, "definitions": "The barrier for holes is the channel's valence edge less the insulator's, and that for electrons is the insulator's conduction edge less the channel's. By our own rule, the glass's valence edge passes over one filled level for every 20 anions, which in oxides usually puts it 0.2 to 0.7 eV under the highest, and with nitrogen can put it further. Its conduction edge passes over up to as many empty levels that are spread over fewer than ten atoms.", "run_times": ["r²SCAN and HSE06 on the channel's crystal (4 atoms): 11 s on 16 vCPUs (Intel Xeon).", "melt, quench and vibrations of the glass with PET-MAD, 6 runs (112 atoms): 2,667 to 2,996 s each on 4 vCPUs (AMD EPYC).", "r²SCAN relaxation of the glass in the DFT code, 6 runs (112 atoms): 187 to 575 s each on 16 vCPUs (AMD EPYC, Intel Xeon).", "levels of the glass in the DFT code, once with HSE06 and twice with dielectric-dependent PBE0, 6 runs (112 atoms): 313 to 1,207 s each on 16 vCPUs (AMD EPYC, Intel Xeon).", "melt and quench of the insulator on the channel with PET-MAD, 10 runs (289 atoms): 1,029 to 2,101 s each on 16 vCPUs (AMD EPYC, Intel Xeon).", "r²SCAN relaxation of the stack in the DFT code, 10 runs (379 atoms): 300 to 1,077 s each on 16 vCPUs (AMD EPYC, Intel Xeon)."]}